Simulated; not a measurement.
{"formula": "BaCl2·2H2O", "space_group": "P2_1/c", "property": "Seebeck coefficient against doping and temperature", "of": {"carriers": "electrons"}, "method": {"name": "Boltzmann equation at a constant relaxation time, on r²SCAN's bands with spin–orbit coupling", "program": "The DFT code and BoltzTraP2 26.3.1", "known_error": "In our only tests with gaps over 1 eV in r²SCAN, on three oxides and TiCoSb, whose gaps reach 2.2 eV, it fell short of all 14 measured coefficients, typically by a third. Our checks add no k-points between the lines that a note describes, so a value can occasionally be off by several times what they show, above all where many bands cross near an edge, as in a supercell."}, "notes": ["Each mass is that of one parabolic band with as many electrons and the same conductivity or Seebeck coefficient.", "The values without an axis are for grains of all orientations side by side. In so low a symmetry the axes are the conductivity's principal ones, which are found anew at each doping and temperature.", "While one sign of carrier conducts, the coefficient depends on how the relaxation time changes with energy, and not on its length. The second set of values has scattering in proportion to the density of states, which in doped crystals missed measurements by more, nearly always falling short, and sometimes had the wrong sign.", "The highest power factor is sought among the dopings of 10¹⁷ to 10²¹ per cm³ that give the coefficient the carriers' own sign, and leave the Fermi level within 0.5 eV of the gap.", "Doping only moves the Fermi level in the static crystal's bands, which is crude at 10²¹ per cm³. Phonon drag and polarons are left out, and whether the crystal can be so doped or so heated isn't calculated.", "The remaining notes are on the crystal's structure and ground state.", "The gap in r²SCAN is typically 20 to 30% too narrow, by our tests."], "caution": "Some of these results are doubtful; see the notes after them.", "values": {"net_doping_per_cm3": [1e+18, 1e+19, 1e+20, 1e+21], "seebeck_coefficient_microvolt_per_K": {"300 K": [-380, -192, -58, null], "600 K": [-471, -276, -108, null], "900 K": [-524, -328, -147, null]}, "seebeck_coefficient_with_scattering_by_density_of_states_microvolt_per_K": {"300 K": [-335, -152, -35, null], "600 K": [-422, -230, -71, null], "900 K": [-473, -277, -103, null]}, "seebeck_coefficient_by_axis_microvolt_per_K": {"best conducting": {"300 K": [-381, -192, -58, null], "600 K": [-471, -276, -108, null], "900 K": [-525, -328, -149, null]}, "second": {"300 K": [-380, -192, -57, null], "600 K": [-471, -276, -108, null], "900 K": [-524, -328, -148, null]}, "third": {"300 K": [-380, -192, -58, null], "600 K": [-470, -276, -107, null], "900 K": [-523, -327, -146, null]}}, "conductivity_over_relaxation_time_1e18_per_ohm_m_s": {"300 K": [0.066, 0.66, 6.2, null], "600 K": [0.064, 0.64, 6.1, null], "900 K": [0.062, 0.62, 5.9, null]}, "conductivity_over_relaxation_time_by_axis_1e18_per_ohm_m_s": {"best conducting": {"300 K": [0.067, 0.67, 6.3, null], "600 K": [0.065, 0.65, 6.2, null], "900 K": [0.063, 0.63, 6.0, null]}, "second": {"300 K": [0.066, 0.66, 6.2, null], "600 K": [0.064, 0.64, 6.1, null], "900 K": [0.062, 0.61, 5.9, null]}, "third": {"300 K": [0.066, 0.65, 6.1, null], "600 K": [0.064, 0.63, 6.0, null], "900 K": [0.061, 0.61, 5.8, null]}}, "fermi_level_above_the_conduction_band_bottom_eV": {"300 K": [-0.05, 0.02, 0.18, null], "600 K": [-0.15, -0.03, 0.17, null], "900 K": [-0.28, -0.09, 0.14, null]}, "conductivity_mass_in_electron_masses": {"300 K": [0.42, 0.43, 0.45, null], "600 K": [0.44, 0.44, 0.46, null], "900 K": [0.45, 0.46, 0.48, null]}, "seebeck_mass_in_electron_masses": {"300 K": [0.41, 0.42, 0.42, null], "600 K": [0.42, 0.42, 0.43, null], "900 K": [0.42, 0.42, 0.43, null]}, "highest_power_factor_over_relaxation_time_1e10_W_per_m_K2_s": {"300 K": 2.7, "600 K": 7.3, "900 K": 13}, "doping_at_that_power_factor_per_cm3": {"300 K": 2e+19, "600 K": 7e+19, "900 K": 1e+20}, "seebeck_coefficient_at_that_power_factor_microvolt_per_K": {"300 K": -135, "600 K": -134, "900 K": -140}, "gap_of_these_bands_eV": 6.08}, "structure": {"cell": {"a": 6.718, "b": 10.926, "c": 9.68, "beta": 132.79}, "sites": [["Ba", "4e", 0.104, 0.2144, 0.1472], ["O", "4e", 0.3059, 0.1486, 0.5103], ["O", "4e", 0.4409, 0.6411, 0.5616], ["H", "4e", 0.2394, 0.0656, 0.4923], ["H", "4e", 0.4366, 0.6252, 0.4599], ["H", "4e", 0.4823, 0.562, 0.6237], ["H", "4e", 0.5034, 0.1378, 0.6024], ["Cl", "4e", 0.0743, 0.5812, 0.7099], ["Cl", "4e", 0.3392, 0.6036, 0.2001]], "relaxed_in": "r²SCAN", "starting_structure": "a measured one from the Crystallography Open Database"}, "ground_state": {"method": "r²SCAN", "program": "dft", "energy_above_hull_meV_per_atom": 0, "magnetic_order": "none"}, "notes_on_the_results": {"notes": ["The bands have a gap of 6.08 eV, against a gap of 6.10 eV without spin–orbit coupling.", "Within 0.3 eV of their bottom, the conduction bands have minima at Γ (one valley).", "The sums count the calculated bands' states within 1.2 eV of the band edges, with BoltzTraP2's limit on the Fermi function's argument (fd._FD_XMAX) set to 60. For the second set, our script finds the mean squared velocity at each energy in bins of 0.005 meV, on up to eight randomly shifted k-meshes.", "BoltzTraP2 interpolated the bands from 540 k-points that symmetry leaves distinct, and misses further points near the edges by about 1 meV. The crystal's lattice planes lie up to 10.9 Å apart, so each k-point near a band edge was put on a line of 16 across the zone, at right angles to those planes. As a check, the sums were repeated with lines of half as many, and with a Fourier series that is smoother from one line to the next, each time with other random shifts. That changes the given tables of Seebeck coefficients and conductivities by 2% or less, with a coefficient's size taken as at least 86 μV/K and at most 500.", "A null Seebeck coefficient at one doping is where the Fermi level would lie over 0.5 eV beyond the gap, which wasn't calculated."]}, "run_times": {"this_property": ["r²SCAN+SOC single point with band energies, 3 runs (36 atoms, 24 k-points): from 29 s (bands at 30 k-points) to 73 s (bands at 41 k-points) on 16 vCPUs, summing to 2.5 min.", "r²SCAN+SOC single point with band energies, 2 runs (36 atoms, 24 k-points, bands at 217 k-points): 3.3 to 3.4 min each on 16 vCPUs (Intel Xeon).", "BoltzTraP2, band interpolation and Boltzmann transport, 3 runs (36 atoms, 29 bands): from 21 s (288 irreducible k-points) to 27 s (540 irreducible k-points) on 4 vCPUs (AMD EPYC), summing to 74 s.", "BoltzTraP2, band interpolation and search for valleys (36 atoms, 29 bands, 112 irreducible k-points): 2 s on 4 vCPUs (Intel Xeon).", "Together these used 2.6 vCPU-hours."]}}